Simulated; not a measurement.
{"formula": "ScCo4Al", "space_group": "F-43m", "property": "optical response and colour of a metal", "method": {"name": "r²SCAN", "program": "dft", "known_error": "In our tests on 21 metals, its reflectance near 633 nm missed the measured one by 4 percentage points in the median, but by 19 to 28 in copper, TiN and AuAl₂, and in an earlier test by 38 in VN."}, "notes": ["The spectrum is that of independent particles, without local fields or spin–orbit coupling. The free electrons' damping isn't calculated, but taken as 0.1 eV. The transitions between bands are smeared by 0.1 eV, and their lifetimes, which would smooth peaks and dips, are left out.", "A reflectance is a flat surface's at normal incidence, and the colour is that of its mirror reflection in daylight. They and ε are means over polarisations. The film is free-standing and has that mean ε, and the sunlight is AM1.5G. The sphere is far smaller than the wavelength, and a value for a range is a mean over photon energy.", "These are the figures of the magnetic order that is given, and can change much with that order. The plasma energy and colour can be far off if the moments are false.", "The lowest plasmon is taken as the first energy at which ε₁ rises through zero with an ε₂ under 2, or under 5 if that zero is sharp. The strongest peak of energy loss can lie far higher. Over 8 eV ε₁ often grazes zero, so the plasmon can be many eV wide, and another zero could have counted. Its energy hasn't been tested against measurement.", "The remaining notes are on the crystal's structure and ground state.", "r²SCAN puts the magnetic metals Cr, Fe and Co too low in energy beside many of their compounds, so one that has been made can seem unstable, most of all where that element is among its competing phases.", "r²SCAN can give a metal moments that are too large, or that the real one lacks, and can choose the wrong order."], "structure": {"cell": {"a": 6.767}, "sites": [["Sc", "4a", 0, 0, 0], ["Co", "16e", 0.625, 0.625, 0.625], ["Al", "4c", 0.25, 0.25, 0.25]], "relaxed_in": "r²SCAN", "starting_structure": "a calculated one from the Alexandria database"}, "values": {"unscreened_plasma_energy_of_free_electrons_eV": 3.49, "lowest_plasmon_eV": 15.83, "interband_onset_eV": null, "reflectance_percent": {"450 nm": 56, "550 nm": 55, "633 nm": 62, "650 nm": 62}, "permittivity_at_633_nm": {"ε1": -7.0, "ε2": 23}, "interband_ε2": {"0.5 eV": 127, "0.75 eV": 76, "1 eV": 36, "1.25 eV": 33, "1.5 eV": 25, "2 eV": 22, "3 eV": 14, "5 eV": 9.8}, "plasmonic_quality_−ε1/ε2_at_633_nm": 0.31, "colour_CIELAB": {"L*": 80, "a*": 5, "b*": 2, "C*": 5}, "sunlight_absorbed_by_an_opaque_piece_percent": 36, "daylight_through_a_10_nm_film_percent": 24, "absorption_of_a_small_sphere_in_water_um2_per_um3": {"400 to 700 nm": 15, "700 to 1350 nm": 4.7}, "mean_interband_ε2_from_800_to_2500_nm": 53}, "ground_state": {"method": "r²SCAN", "program": "dft", "energy_above_hull_meV_per_atom": 53, "magnetic_order": "ferromagnetic"}, "notes_on_the_results": {"notes": ["With the transitions between bands, the lowest plasmon lies at 15.83 eV, where the mean ε₁ rises through zero and ε₂, with the free electrons' part, is 0.98.", "The mean ε₂ of the transitions between bands is already over 1 at 0.3 eV, the lowest energy that is looked at, so no onset is given. A clear window, in which it stays under 1 just above the plasmon, is looked for only where the plasmon lies under 5 eV.", "The absorption of a small sphere of it in water has no strong, clear peak between 0.5 and 5 eV, but rises to 54 μm² per μm³ by 5 eV. The sphere's plasmon needs ε₁ near −3.5 and a small ε₂."]}, "run_times": {"this_property": ["r²SCAN single point with independent-particle optics (6 atoms, 11×11×11 k-mesh, 96 bands, k·p interpolation between the k-points, spin-polarised): 95 s on 4 vCPUs (AMD EPYC)."]}}